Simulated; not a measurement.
{"formula": "PrRu4P12", "space_group": "Im-3", "property": "Bader charges", "method": {"name": "r²SCAN, with Bader's analysis of the density", "program": "our DFT code", "known_error": "In our tests on ten compounds of lanthanides with 4f in the core, our DFT code's charge on the lanthanide was 0.03 to 0.08 e higher than VASP's, and no other element's differed by more."}, "notes": ["A Bader charge is not an oxidation state: in a salt it's usually smaller, and in an alloy it also counts how the atoms share the space.", "Our own script averages the atoms' charges, and gives any maximum of the density on a bond between two like atoms of a non-metal or metalloid to those atoms.", "Electrons between the atoms, as in an electride, count as an atom's unless the density has a maximum there.", "The remaining notes are on the crystal's structure and ground state.", "Pr is calculated as trivalent, with its 4f electrons held in the core, so their moment and levels are left out. Its PAW file is pslibrary's, regenerated with an added f projector that was set by agreement with VASP."], "structure": {"cell": {"a": 8.079}, "sites": [["Pr", "2a", 0, 0, 0], ["Ru", "8c", 0.25, 0.25, 0.25], ["P", "24g", 0, 0.1436, 0.3581]], "relaxed_in": "r²SCAN", "starting_structure": "a calculated one from the Materials Project"}, "values": {"mean_charges_e": {"Pr": 1.78, "Ru": 0.06, "P": -0.17}, "mean_basin_volumes_Å3": {"Pr": 18.3, "Ru": 15.0, "P": 15.4}}, "ground_state": {"method": "r²SCAN", "program": "our DFT code", "energy_above_hull_meV_per_atom": 12, "magnetic_order_without_4f_moments": "none"}, "run_times": {"this_property": ["Our DFT code, r²SCAN single point with Bader charges (17 atoms, 7×7×7 k-mesh): 42 s on 4 vCPUs (AMD EPYC)."]}}